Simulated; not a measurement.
{"formula": "Zr2GaSb3", "space_group": "P-4m2", "property": "Mössbauer parameters", "of": {"nucleus": "121Sb"}, "method": {"name": "r²SCAN", "program": "dft", "known_error": "In our tests its isomer shifts missed 16 measured ones by 0.5 mm/s on average, and its quadrupole couplings missed 83 measured ones of various elements, three of them Sb's, by 10% in the median."}, "notes": ["The parameters are for atoms at rest. Velocities are for the γ ray of 37.13 keV. The coupling is eQVzz, for the ground level's tabulated quadrupole moment Q of −543 mb (Stone, IAEA, INDC(NDS)-0833, 2021). A site's number counts its element's sites in the structure's order.", "The isomer shift is against InSb, from the density at the nucleus by a straight line that is fitted to the measured shifts of 16 sites. In our tests that line put InSb itself at +0.47 mm/s, and not at zero. How well it ranks similar crystals hasn't been tested.", "Spin–orbit coupling is left out, which can move the gradients at and beside Sb. In our tests it moved some heavy elements' by next to nothing, and Bi's in Bi₂Se₃ by over half."], "structure": {"cell": {"a": 3.928, "c": 8.781}, "sites": [["Zr", "2g", 0, 0.5, 0.2607], ["Ga", "1a", 0, 0, 0], ["Sb", "1b", 0.5, 0.5, 0], ["Sb", "2g", 0, 0.5, 0.6147]], "relaxed_in": "r²SCAN", "starting_structure": "a calculated one, made by putting other elements into a structure from the Materials Project or the Crystallography Open Database and relaxing it with the learned potential PET-OMat"}, "values": {"sites": {"Sb1": {"isomer_shift_mm_per_s": 1.01, "quadrupole_coupling_mm_per_s": 9.67, "Vzz_1e21_V_per_m2": -22.1, "asymmetry": 0, "Vzz_axis": "along c"}, "Sb2": {"isomer_shift_mm_per_s": 0.42, "quadrupole_coupling_mm_per_s": -2.84, "Vzz_1e21_V_per_m2": 6.48, "asymmetry": 0.31, "Vzz_axis": "along c (towards a neighbouring Zr)"}}, "mean_isomer_shift_mm_per_s": 0.62}, "ground_state": {"method": "r²SCAN", "program": "dft", "energy_above_hull_meV_per_atom": 0, "magnetic_order": "none"}, "notes_on_the_results": {"notes": ["By Löwdin's projections, Sb1's valence shell holds 1.42 s and 3.36 p electrons, of which the p orbital along the axis of Vzz holds 1.30 electrons, and the two across it 1.03 each on average; Sb2's valence shell holds 1.60 s and 3.52 p electrons, of which the p orbital along the axis of Vzz holds 1.15 electrons, and the two across it 1.19 each on average. These counts move charge from anions to cations, so they compare only between sites with like neighbours, and to about 0.03 electron. In our tests such counts followed large changes of a gradient, but not always those of about 10%. In a few test crystals an s electron was worth about −19 mm/s of shift, and a p electron +1."]}, "run_times": {"this_property": ["r²SCAN single point with electric field gradients (6 atoms, 2,904 k-points): 20 s on 16 vCPUs (AMD EPYC).", "r²SCAN single point with electric field gradients (6 atoms, 1,280 k-points): 31 s on 4 vCPUs (AMD EPYC).", "r²SCAN single point (6 atoms, 648 k-points): 28 s on 4 vCPUs (AMD EPYC).", "Together these used 9.3 vCPU-minutes."]}}